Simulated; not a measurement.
{"formula": "PaZrCo2", "space_group": "Amm2", "property": "electric field gradients and quadrupole couplings", "method": {"name": "r²SCAN", "program": "dft", "known_error": "In our tests on 74 crystals, none a known magnet or with a U, 83 quadrupole couplings lay typically 10% from the measured ones, but small ones can be far off, and in four salts with nearly degenerate d orbitals Fe's Mössbauer splittings were mostly 1.6 to 3 times too large."}, "notes": ["The gradients are for atoms at rest. Vzz is the tensor's principal value of largest size. A coupling is the size of eQVzz/h, for the isotope's tabulated quadrupole moment Q (Stone, IAEA, INDC(NDS)-0833, 2021). A site's number counts its element's sites in the structure's order.", "Spin–orbit coupling is left out, which can move the gradients at and beside Pa. In our tests it moved some heavy elements' by next to nothing, and Bi's in Bi₂Se₃ by over half.", "The gradients are those of the magnetic state, whose order, uneven filling of the orbitals or slight distortion can give a site a gradient or an asymmetry that the structure's symmetry forbids. Where it makes a site's atoms differ, the largest is given. An NQR line leaves out the hyperfine field of that order, which would split it.", "The remaining notes are on the crystal's structure and ground state.", "Few compounds of Pa have been made, so a missing competing phase is likelier than usual.", "r²SCAN puts the magnetic metals Cr, Fe and Co too low in energy beside many of their compounds, so one that has been made can seem unstable, most of all where that element is among its competing phases.", "DFT can miss strong correlation in the 5f bands of protactinium, so the real states at the Fermi level may be quite different."], "caution": "Some of these results are doubtful; see the notes after them.", "structure": {"cell": {"a": 3.977, "b": 3.402, "c": 10.124}, "sites": [["Pa", "2a", 0, 0, 0], ["Zr", "2b", 0.5, 0, 0.2736], ["Co", "2a", 0, 0, 0.7199], ["Co", "2b", 0.5, 0, 0.5387]], "relaxed_in": "r²SCAN", "starting_structure": "a calculated one from the Alexandria database"}, "values": {"sites": {"Pa": {"Vzz_1e21_V_per_m2": null}, "Zr": {"Vzz_1e21_V_per_m2": -1.57, "asymmetry": 0.21, "isotope": "91Zr", "quadrupole_coupling_size_MHz": 6.67, "highest_NQR_line_MHz": 1.98}, "Co1": {"Vzz_1e21_V_per_m2": -4.44, "asymmetry": 0.41, "Vzz_axis": "along a", "isotope": "59Co", "quadrupole_coupling_size_MHz": 45.1, "highest_NQR_line_MHz": 9.5}, "Co2": {"Vzz_1e21_V_per_m2": -8.5, "asymmetry": 0.17, "Vzz_axis": "along c (towards a neighbouring Zr)", "isotope": "59Co", "quadrupole_coupling_size_MHz": 86.3, "highest_NQR_line_MHz": 18.4}}}, "ground_state": {"method": "r²SCAN", "program": "dft", "energy_above_hull_meV_per_atom": 1, "magnetic_order": "antiferromagnetic", "kind_of_order_is_decided_in_this_method": false}, "notes_on_the_results": {"notes": ["In 10²¹ V/m², Vzz comes out as +32.2 (asymmetry 0.40) at Pa. That isn't given as a value, since the f shell may be partly filled, and this calculation can't be relied on for which of its orbitals are filled.", "By Löwdin's projections, Co1's d orbitals hold 7.88 electrons, and dxy + dx²−y² − (dxz + dyz)/2 − dz² is 0.00, with z along the axis of Vzz; Co2's d orbitals hold 7.87 electrons, and dxy + dx²−y² − (dxz + dyz)/2 − dz² is +0.01, with z along the axis of Vzz. These counts move charge from anions to cations, so they compare only between sites with like neighbours, and to about 0.03 electron. A positive imbalance makes Vzz more positive, but uneven p orbitals, which aren't counted, often outweigh it.", "At Zr, a coarser mesh of k-points may change the gradient by up to a quarter, or by 0.04 × 10²¹ V/m² where it is small.", "The remaining notes are on the crystal's structure and ground state.", "The magnetic order is undecided, since the lowest states are too close to rank with confidence. DFT often gives a metal weak moments that the real one lacks, so this one's may not be real."]}, "run_times": {"this_property": ["r²SCAN single point with electric field gradients, 2 runs (8 atoms, spin-polarised): 2.2 min (1,280 k-points) and 4.4 min (2,688 k-points) on 16 vCPUs (AMD EPYC).", "r²SCAN single point (8 atoms, 1,680 k-points, spin-polarised): 3.3 min on 16 vCPUs (AMD EPYC).", "Together these used 2.6 vCPU-hours."]}}